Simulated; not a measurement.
{"material": "amorphous SiO₂/largely crystalline HfO₂ with an oxide layer of 75% P and 25% Ge", "family": "dipole layers between amorphous silica and largely crystalline hafnia", "design": {"dopant": "P", "codopant": "Ge", "share": 25}, "added_cations_1e14_per_cm2": {"Ge": 1.81, "P": 5.44}, "method": "Learned potentials made this structure. NEP89 quenched the two films, and PET-MAD relaxed them, and then, with every mass set to 25 u, melted the middle of the stack at 5000 K, held it at 3200 K for 4.5 ps, cooled it to 1400 K in 9 ps and then to 100 K, and relaxed it. r²SCAN at 500 eV (PAW, Γ point, dipole correction) then relaxed it for up to 12 steps, towards 0.12 eV/Å. Atoms tagged 0 stayed where the potentials put them, and those tagged 2 moved as one body. The undoped stacks' and crystalline oxides' values were calculated beforehand in the DFT code, with the same PAW files. A threshold shift is the vacuum step of a blank, which is the same stack with a layer of HfO₂, less this stack's. In trials with P alone, no chain of bonds joined the silica to the hafnia in 3 of 16 cells. The shift of such a cell is that of two separate faces with the oxide between them, and not of a bonded gate stack.", "check_against_measurements": "This method missed its check: for six elements, differences between mean shifts were 0.32 V off, where 0.25 was allowed and predicting no change gives 0.44. That supports a large change's direction, and not its size. The other quantities are unchecked. No measured shift was compared for Ge. No measured shift was compared for P.", "limits": "There is no silicon channel, gate metal or fixed charge, and the layer was put at the interface by hand. The potentials have no explicit long-range electrostatics. PET-MAD's energies favour large dipoles more than r²SCAN's do, so it probably exaggerates differences between layers. The slab's free faces can set its gap. The melt's height is fixed by an assumed volume for each oxide, which the added thickness mostly repeats.", "note": "This is one small glass. Its step scatters from glass to glass by 0.6 to 1.2 V, depending on the layer, so only the mean of many is a prediction. A state's shares are as the DFT code divides it among the atoms, and another division would give other shares.", "zero_of_the_shifts": "The blank only adds HfO₂ to HfO₂, which should shift nothing, yet its vacuum step lies 0.26 ± 0.05 V from that of the stack with no layer, for an unknown cause. So the zero of these shifts is unsure by about that much, and those from the blank were mostly more negative than the measured ones. This layer's mean shift is negative from the blank and positive from the stack with no layer, so the calculation doesn't show which way it moves a threshold.", "threshold_shift_of_all_cells_V": {"mean": -0.185, "standard_error": 0.107, "cells": 119, "mean_from_the_stack_with_no_layer": 0.08}, "r2SCAN": {"vacuum_step_hafnia_less_silica_eV": -1.675, "slab_gap_eV": 3.109, "highest_filled_state_shares": {"Si": 0.0, "O": 0.95, "Hf": 0.01, "P": 0.04, "Ge": 0.0}, "lowest_empty_state_shares": {"Si": 0.0, "O": 0.42, "Hf": 0.58, "P": 0.0, "Ge": 0.0}, "threshold_shift_V": 0.166, "largest_force_left_eV_per_angstrom": 0.101, "dopants": {"Ge": {"effective_coordination_number": 4.46, "oxygen_bond_angstrom": 1.791, "share_of_its_oxygens_on_Si": 0.33, "share_of_its_oxygens_on_Hf": 0.22}, "P": {"effective_coordination_number": 3.93, "oxygen_bond_angstrom": 1.534, "share_of_its_oxygens_on_Si": 0.22, "share_of_its_oxygens_on_Hf": 0.48}}, "Si_O_Si_bridges": 44, "oxygens_on_one_Si": 8, "O_O_bonds": 0}, "structure_from_the_learned_potentials": {"cell_angstrom": [10.5, 10.5, 30.0], "elements": "Si O O O O O O Si O Si O O Si O Si Si O O O O O O O Si O Si Si Si O Si O O Si O Si O O O Si Si O O O O O O Si Si O O O O O O Si Si O O O O O Si Si O O O O Si O Si O Si O Hf Hf O Hf Hf Hf O O Hf Hf O O Hf Hf O Hf O O O O O O O Hf O Hf Hf O O O Hf O O O O O O Hf O O Hf O O O Hf O O O Hf O O O Hf O Hf O O O O O O O Hf Hf O Hf Hf O O O O O P O O P O O Ge Ge O P O O P O O O O P O O O O O O O P", "tags": "000101010101000101100110101010011100000101101001111000110010110010111110122221212221221211212122211112212211221111111222222112211121212112212111111111111111111111111111111", "positions_angstrom": [[4.192, 7.309, 6.236], [10.113, 2.678, 6.912], [5.676, 0.878, 5.114], [4.926, 3.286, 10.558], [7.445, 2.252, 6.62], [5.173, 8.63, 10.076], [2.158, 2.069, 6.391], [5.007, 6.39, 12.977], [2.629, 6.923, 6.009], [10.202, 1.213, 11.494], [1.363, 6.406, 8.337], [2.779, 4.966, 10.203], [7.486, 5.762, 8.571], [6.693, 7.176, 8.458], [5.198, 10.013, 5.934], [8.182, 0.326, 9.676], [8.448, 8.192, 6.37], [7.777, 5.543, 10.161], [8.112, 8.123, 11.25], [10.499, 6.681, 5.969], [5.989, 3.708, 5.247], [2.701, 2.344, 11.066], [2.086, 7.434, 10.737], [3.377, 1.341, 7.187], [1.507, 8.778, 13.06], [1.363, 6.176, 6.709], [0.43, 9.88, 13.512], [5.959, 2.256, 5.997], [4.355, 5.055, 12.34], [1.162, 3.162, 7.073], [6.44, 9.789, 6.955], [9.118, 6.226, 12.418], [1.642, 6.077, 9.897], [9.136, 0.121, 10.957], [8.837, 1.728, 7.217], [5.156, 6.067, 5.877], [8.263, 9.516, 8.773], [6.666, 4.734, 7.617], [5.213, 7.354, 9.074], [0.058, 5.552, 12.227], [4.788, 8.552, 5.33], [4.39, 0.47, 11.076], [5.006, 5.949, 9.854], [4.737, 2.256, 7.097], [6.658, 0.442, 10.137], [1.644, 3.34, 8.628], [6.424, 5.077, 6.023], [5.628, 9.952, 10.897], [9.372, 9.509, 13.397], [0.748, 0.641, 12.557], [10.422, 4.134, 13.004], [8.926, 6.031, 7.887], [8.643, 1.626, 8.825], [3.774, 10.405, 6.603], [4.259, 2.042, 11.437], [7.84, 6.522, 11.467], [4.245, 7.67, 7.834], [7.83, 5.786, 5.522], [3.793, 7.481, 12.814], [1.404, 4.589, 6.386], [1.341, 6.248, 12.921], [2.222, 7.511, 12.378], [8.938, 6.659, 6.377], [8.978, 0.225, 6.605], [9.198, 2.213, 12.298], [2.813, 1.052, 8.684], [0.313, 5.479, 10.622], [1.953, 2.096, 9.652], [0.481, 1.672, 10.168], [4.291, 4.782, 10.727], [6.384, 6.559, 12.169], [8.029, 9.513, 7.163], [4.46, 0.894, 20.471], [9.538, 1.509, 24.459], [4.29, 9.342, 23.358], [0.792, 7.903, 24.882], [6.039, 1.507, 24.459], [2.056, 3.039, 17.663], [9.538, 6.758, 24.458], [7.812, 1.638, 21.079], [2.54, 8.226, 23.065], [7.788, 9.345, 23.361], [2.54, 6.755, 24.455], [4.48, 3.69, 21.172], [0.786, 5.463, 24.824], [0.789, 4.092, 23.356], [9.187, 6.029, 20.784], [7.784, 5.465, 24.831], [2.308, 1.132, 20.912], [2.862, 9.679, 15.789], [7.79, 2.657, 24.885], [0.141, 3.348, 16.86], [6.04, 2.978, 23.07], [1.67, 9.933, 20.386], [7.79, 7.906, 24.886], [4.288, 7.904, 24.884], [7.788, 4.095, 23.359], [8.808, 4.909, 16.258], [5.072, 9.794, 19.333], [9.363, 2.815, 20.578], [9.617, 1.816, 18.932], [2.539, 2.975, 23.064], [4.287, 2.654, 24.884], [5.95, 2.157, 21.045], [7.784, 0.216, 24.834], [9.527, 0.256, 22.874], [1.958, 1.724, 19.017], [1.078, 10.157, 17.48], [0.792, 2.654, 24.883], [2.535, 0.251, 22.873], [1.998, 5.629, 20.692], [7.976, 4.266, 21.362], [3.983, 6.121, 20.524], [4.704, 4.561, 19.195], [4.724, 2.196, 12.976], [2.472, 4.667, 18.97], [6.09, 4.65, 17.431], [0.79, 9.342, 23.357], [9.538, 8.23, 23.07], [6.034, 0.255, 22.874], [0.786, 0.213, 24.826], [4.289, 4.093, 23.357], [2.536, 5.501, 22.872], [7.741, 7.228, 21.438], [6.262, 5.99, 19.46], [6.039, 6.755, 24.458], [6.033, 5.504, 22.872], [5.793, 6.967, 21.143], [6.05, 2.916, 19.249], [0.538, 6.86, 20.592], [4.29, 0.212, 24.829], [0.597, 4.249, 21.241], [6.04, 8.228, 23.07], [4.21, 8.977, 17.84], [9.527, 5.505, 22.873], [6.032, 2.645, 17.124], [0.064, 0.147, 19.181], [9.539, 2.979, 23.07], [2.539, 1.506, 24.456], [7.725, 5.686, 17.88], [4.289, 5.462, 24.828], [9.279, 9.378, 20.318], [5.45, 0.629, 17.473], [0.427, 1.604, 21.135], [9.417, 2.833, 14.776], [8.463, 8.866, 19.115], [7.506, 7.978, 14.212], [0.626, 10.339, 15.057], [6.412, 7.574, 15.219], [7.054, 7.103, 16.487], [4.034, 3.248, 17.593], [4.569, 9.989, 16.336], [7.834, 9.006, 12.771], [8.649, 7.326, 18.938], [9.242, 3.446, 16.262], [5.505, 6.463, 14.552], [6.945, 9.116, 19.33], [5.604, 1.616, 14.179], [6.224, 9.558, 12.359], [5.506, 8.765, 15.443], [5.645, 2.797, 15.179], [6.942, 1.126, 13.791], [1.686, 0.085, 16.171], [2.121, 1.546, 16.195], [4.663, 0.572, 14.837], [8.109, 2.619, 16.866], [9.018, 4.761, 19.179], [7.803, 4.088, 13.228], [4.747, 8.72, 21.014], [9.046, 9.647, 17.959], [9.066, 3.374, 13.326]]}, "structure_after_r2SCAN": {"cell_angstrom": [10.5, 10.5, 30.0], "elements": "Si O O O O O O Si O Si O O Si O Si Si O O O O O O O Si O Si Si Si O Si O O Si O Si O O O Si Si O O O O O O Si Si O O O O O O Si Si O O O O O Si Si O O O O Si O Si O Si O Hf Hf O Hf Hf Hf O O Hf Hf O O Hf Hf O Hf O O O O O O O Hf O Hf Hf O O O Hf O O O O O O Hf O O Hf O O O Hf O O O Hf O O O Hf O Hf O O O O O O O Hf Hf O Hf Hf O O O O O P O O P O O Ge Ge O P O O P O O O O P O O O O O O O P", "tags": "000101010101000101100110101010011100000101101001111000110010110010111110122221212221221211212122211112212211221111111222222112211121212112212111111111111111111111111111111", "positions_angstrom": [[4.192, 7.309, 6.236], [10.113, 2.678, 6.912], [5.676, 0.878, 5.114], [4.882, 3.266, 10.536], [7.445, 2.252, 6.62], [5.141, 8.624, 10.079], [2.158, 2.069, 6.391], [4.968, 6.374, 12.939], [2.629, 6.923, 6.009], [10.14, 1.234, 11.454], [1.363, 6.406, 8.337], [2.77, 4.959, 10.165], [7.486, 5.762, 8.571], [6.693, 7.176, 8.458], [5.198, 10.013, 5.934], [8.143, 0.331, 9.662], [8.448, 8.192, 6.37], [7.766, 5.488, 10.151], [8.051, 8.069, 11.188], [10.499, 6.681, 5.969], [5.989, 3.708, 5.247], [2.64, 2.341, 11.052], [2.07, 7.423, 10.718], [3.377, 1.341, 7.187], [1.495, 8.831, 12.967], [1.363, 6.176, 6.709], [0.364, 9.863, 13.457], [5.959, 2.256, 5.997], [4.308, 5.045, 12.309], [1.162, 3.162, 7.073], [6.44, 9.789, 6.955], [9.113, 6.256, 12.402], [1.628, 6.065, 9.893], [9.068, 0.133, 10.963], [8.837, 1.728, 7.217], [5.156, 6.067, 5.877], [8.263, 9.516, 8.773], [6.666, 4.734, 7.617], [5.213, 7.354, 9.074], [0.047, 5.566, 12.24], [4.788, 8.552, 5.33], [4.362, 0.467, 11.082], [5.002, 5.94, 9.837], [4.737, 2.256, 7.097], [6.609, 0.435, 10.086], [1.644, 3.34, 8.628], [6.424, 5.077, 6.023], [5.6, 9.953, 10.887], [9.329, 9.428, 13.324], [0.632, 0.689, 12.578], [10.375, 4.167, 13.052], [8.926, 6.031, 7.887], [8.643, 1.626, 8.825], [3.774, 10.405, 6.603], [4.193, 2.039, 11.418], [7.814, 6.469, 11.451], [4.245, 7.67, 7.834], [7.83, 5.786, 5.522], [3.777, 7.489, 12.78], [1.404, 4.589, 6.386], [1.322, 6.281, 12.931], [2.206, 7.529, 12.351], [8.938, 6.659, 6.377], [8.978, 0.225, 6.605], [9.153, 2.32, 12.156], [2.813, 1.052, 8.684], [0.316, 5.452, 10.64], [1.922, 2.076, 9.632], [0.46, 1.605, 10.123], [4.273, 4.772, 10.697], [6.354, 6.522, 12.146], [8.029, 9.513, 7.163], [4.272, 0.739, 20.373], [9.312, 1.347, 24.394], [4.064, 9.18, 23.293], [0.565, 7.741, 24.817], [5.813, 1.345, 24.394], [1.885, 2.943, 17.594], [9.312, 6.596, 24.393], [7.596, 1.482, 21.0], [2.314, 8.064, 23.0], [7.562, 9.183, 23.296], [2.313, 6.593, 24.39], [4.232, 3.512, 21.12], [0.56, 5.301, 24.76], [0.563, 3.93, 23.291], [8.983, 5.886, 20.734], [7.558, 5.303, 24.766], [2.136, 0.991, 20.842], [2.756, 9.58, 15.702], [7.564, 2.495, 24.82], [-0.029, 3.226, 16.767], [5.813, 2.816, 23.005], [1.552, 9.804, 20.251], [7.564, 7.744, 24.821], [4.062, 7.742, 24.819], [7.561, 3.933, 23.294], [8.637, 4.804, 16.201], [4.905, 9.638, 19.238], [9.165, 2.648, 20.514], [9.421, 1.675, 18.854], [2.313, 2.813, 22.999], [4.061, 2.492, 24.819], [5.74, 2.015, 20.979], [7.558, 0.054, 24.769], [9.301, 0.094, 22.809], [1.751, 1.653, 18.966], [0.981, 10.037, 17.424], [0.565, 2.492, 24.818], [2.308, 0.089, 22.808], [1.79, 5.468, 20.631], [7.763, 4.107, 21.298], [3.784, 5.956, 20.502], [4.508, 4.436, 19.133], [4.548, 2.223, 12.977], [2.269, 4.55, 18.905], [5.926, 4.536, 17.382], [0.563, 9.18, 23.292], [9.312, 8.068, 23.005], [5.808, 0.093, 22.809], [0.56, 0.051, 24.761], [4.063, 3.931, 23.292], [2.31, 5.339, 22.807], [7.531, 7.084, 21.394], [6.065, 5.868, 19.4], [5.813, 6.593, 24.393], [5.807, 5.342, 22.807], [5.586, 6.813, 21.089], [5.857, 2.808, 19.203], [0.337, 6.711, 20.575], [4.063, 0.05, 24.764], [0.381, 4.091, 21.176], [5.814, 8.066, 23.005], [4.132, 8.82, 17.702], [9.3, 5.343, 22.808], [5.867, 2.535, 17.09], [-0.09, 0.024, 19.104], [9.312, 2.817, 23.005], [2.313, 1.344, 24.392], [7.545, 5.578, 17.827], [4.062, 5.3, 24.763], [9.115, 9.267, 20.25], [5.263, 0.541, 17.415], [0.223, 1.41, 21.052], [9.236, 2.776, 14.676], [8.312, 8.744, 19.047], [7.48, 7.894, 14.179], [0.513, 10.255, 15.022], [6.36, 7.526, 15.171], [6.955, 7.042, 16.456], [3.863, 3.149, 17.546], [4.463, 9.9, 16.234], [7.794, 8.916, 12.725], [8.469, 7.198, 18.909], [9.07, 3.341, 16.182], [5.44, 6.421, 14.52], [6.799, 9.027, 19.227], [5.46, 1.61, 14.131], [6.22, 9.552, 12.337], [5.5, 8.757, 15.349], [5.474, 2.757, 15.167], [6.807, 1.209, 13.687], [1.586, -0.019, 16.12], [2.019, 1.439, 16.153], [4.563, 0.504, 14.748], [7.946, 2.498, 16.774], [8.815, 4.629, 19.12], [7.748, 4.159, 13.112], [4.571, 8.567, 20.913], [8.924, 9.474, 17.874], [8.991, 3.413, 13.249]]}, "run_times": ["melt and quench of 2 cells with the learned potential PET-MAD, 64 runs (171 atoms): 2,592 to 8,457 s each on 4 vCPUs (AMD EPYC, Intel Xeon).", "r²SCAN relaxation, 127 runs (171 atoms): 116 to 1,870 s each on 16 vCPUs (AMD EPYC, Intel Xeon).", "HSE06 single point, 4 runs (171 atoms): 499 to 594 s each on 16 vCPUs (AMD EPYC)."]}